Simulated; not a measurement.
{"formula": "Nb2CuAl3", "space_group": "R-3m", "property": "relaxed structure and formation energy", "method": {"name": "r²SCAN", "program": "dft", "known_error": "On alloys and other crystals with few anions or none in our tests, it missed measured formation enthalpies by 0.05 eV per atom and volumes by 1.5% on average. Its competing phases and elements may have used any of our builds. Put on one zero, their energies agreed within 0.13 meV per atom in nine of ten, but about one magnetic run in fifty ended in another state."}, "notes": ["A learned potential took the relaxation's first steps, and DFT finished it. No distortion of lower symmetry was looked for, except any that an order of spins or orbitals brings, so the crystal may be unstable against one.", "The hull is built from a list of measured and predicted phases of these elements, in the same method. Most of those were relaxed by a learned potential and then loosely by DFT, which in a few left the potential's cell as it was.", "In our tests the cohesive energies of 22 transition metals missed by 0.4 eV per atom on average, and a compound carries its elements' errors in proportion.", "The states at the Fermi level are averaged over about 0.1 eV.", "The formation energy is relative to bcc Nb, fcc Cu and fcc Al."], "structure": {"cell": {"a": 5.126, "c": 11.923}, "sites": [["Nb", "6c", 0, 0, 0.3782], ["Cu", "3a", 0, 0, 0], ["Al", "9d", 0.5, 0, 0.5]], "relaxed_in": "r²SCAN", "before_relaxation": {"source": "a calculated one, made by putting other elements into a structure from the Materials Project or the Crystallography Open Database and relaxing it with the learned potential PET-OMat", "space_group": "R-3m", "cell": {"a": 5.166, "c": 11.939}, "sites": [["Nb", "6c", 0, 0, 0.3787], ["Cu", "3a", 0, 0, 0], ["Al", "9d", 0.5, 0, 0.5]]}}, "values": {"formation_energy_eV_per_atom": -0.488, "energy_above_hull_meV_per_atom": 0, "cohesive_energy_eV_per_atom": 5.08, "band_gap_eV": 0.0, "states_at_fermi_level_per_eV_per_atom": 0.1, "unenhanced_sommerfeld_coefficient_mJ_per_K2_per_mol_of_atoms": 0.24, "density_g_per_cm3": 6.06, "volume_Å3_per_atom": 15.07, "magnetic_order": "none", "dimensions_of_bonding": 3, "is_polar": false, "nearest_neighbours_Å": {"Cu–Al": 2.48, "Nb–Nb": 2.9}, "neighbours": {"Nb": "4 Nb (1 at 2.90 and 3 at 3.15 Å), 9 Al (3 at 2.92 and 6 at 2.95 Å) and 3 Cu at 3.01 Å", "Cu": "6 Al at 2.48 Å and 6 Nb at 3.01 Å [icosahedron]", "Al": "2 Cu at 2.48 Å, 4 Al at 2.56 Å and 6 Nb (2 at 2.92 and 4 at 2.95 Å) [icosahedron]"}, "lowest_mixture_of_other_formulas": [{"formula": "NbCuAl", "space_group": "Cmcm", "share_of_atoms": 0.5, "formation_energy_eV_per_atom": -0.367, "structure_is_from": "our own calculations"}, {"formula": "NbAl3", "space_group": "I4/mmm", "share_of_atoms": 0.4, "formation_energy_eV_per_atom": -0.481, "structure_is_from": "the Materials Project"}, {"formula": "Nb2Al", "space_group": "P4_2/mnm", "share_of_atoms": 0.1, "formation_energy_eV_per_atom": -0.349, "structure_is_from": "the Materials Project"}], "energy_above_that_mixture_meV_per_atom": -77}, "notes_on_the_results": {"notes": ["Another structure of this formula, one from OQMD in space group P6_3/mmc, lies 6 meV per atom above the crystal.", "No lower state came from starting with parallel spins.", "It has no gap, as the valence and conduction bands overlap, by at least 0.26 eV."]}, "run_times": {"relaxation_and_ground_state": ["The learned potential PET-MAD, first guess at the structure, which DFT may not use (6 atoms): 16 s on 4 vCPUs (Intel Xeon).", "r²SCAN single point, 5 runs (6 atoms): from 5 s (7×7×7 k-mesh, light settings) to 9 s (10×10×10 k-mesh) on 4 vCPUs (AMD EPYC), summing to 37 s.", "r²SCAN relaxation (6 atoms, 484 k-points, 5 steps): 13 s on 4 vCPUs (AMD EPYC).", "r²SCAN single point with band energies, 3 runs (6 atoms, 8×8×8 k-mesh): from 8 s (bands at 26 k-points) to 11 s (bands at 249 k-points) on 4 vCPUs (AMD EPYC), summing to 27 s.", "r²SCAN single point with band energies (6 atoms, 8×8×8 k-mesh, bands at 912 k-points): 10 s on 16 vCPUs (AMD EPYC).", "Together these used 8.9 vCPU-minutes."]}}